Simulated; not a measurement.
{"formula": "Y2Sc3Pd2", "space_group": "C2/m", "property": "electric field gradients and quadrupole couplings", "method": {"name": "r²SCAN", "program": "our DFT code", "known_error": "In our tests on 74 crystals, none a known magnet or with a U, 83 quadrupole couplings lay typically 10% from the measured ones, but small ones can be far off, and in four salts with nearly degenerate d orbitals Fe's Mössbauer splittings were mostly 1.6 to 3 times too large."}, "notes": ["The gradients are for atoms at rest. Vzz is the tensor's principal value of largest size. A coupling is the size of eQVzz/h, for the isotope's tabulated quadrupole moment Q (Stone, IAEA, INDC(NDS)-0833, 2021). A site's number counts its element's sites in the structure's order.", "The gradient at Pd is what is left of large parts that cancel. In our repeats of gradients over 0.3 × 10²¹ V/m² that passed our other checks, our DFT code's and VASP's sizes differed by over a quarter at 3 of 36 sites of Pd and 12 of 55 of Pt.", "The gradients are those of the magnetic state, whose order, uneven filling of the orbitals or slight distortion can give a site a gradient or an asymmetry that the structure's symmetry forbids. Where it makes a site's atoms differ, the largest is given. An NQR line leaves out the hyperfine field of that order, which would split it.", "The remaining notes are on the crystal's structure and ground state.", "r²SCAN can give a metal moments that are too large, or that the real one lacks, and can choose the wrong order."], "caution": "Some of these results are doubtful; see the notes after them.", "values": {"sites": {"Y": {"Vzz_1e21_V_per_m2": -3.48, "asymmetry": 0.89}, "Sc1": {"Vzz_1e21_V_per_m2": 1.91, "asymmetry": 0.41, "Vzz_axis": "at 86° to its shortest bond (to Pd)", "isotope": "45Sc", "quadrupole_coupling_size_MHz": 10.2, "highest_NQR_line_MHz": 2.14}, "Sc2": {"Vzz_1e21_V_per_m2": -1.22, "asymmetry": 0.06, "Vzz_axis": "at 41° to its shortest bond (to Pd)", "isotope": "45Sc", "quadrupole_coupling_size_MHz": 6.47, "highest_NQR_line_MHz": 1.39}, "Pd": {"Vzz_1e21_V_per_m2": -8.99, "asymmetry": 0.77, "isotope": "105Pd", "quadrupole_coupling_size_MHz": 143, "highest_NQR_line_MHz": 39.4}}}, "structure": {"cell": {"a": 11.865, "b": 3.611, "c": 8.67, "beta": 116.84}, "sites": [["Y", "4i", 0.35, 0, 0.2006], ["Sc", "2a", 0, 0, 0], ["Sc", "4i", 0.119, 0, 0.4394], ["Pd", "4i", 0.338, 0, 0.7672]], "relaxed_in": "r²SCAN", "starting_structure": "a calculated one from the Alexandria database"}, "ground_state": {"method": "r²SCAN", "program": "our DFT code", "energy_above_hull_meV_per_atom": 35, "magnetic_order": "ferromagnetic"}, "notes_on_the_results": {"notes": ["At Y and Pd, a coarser mesh of k-points may change the gradient by up to a quarter, or by 0.04 × 10²¹ V/m² where it is small.", "Where the asymmetry is near 1, Vzz's sign and axis say little."]}, "run_times": {"this_property": ["Our DFT code, r²SCAN single point with electric field gradients, 2 runs (7 atoms, spin-polarised): 62 s (1,152 k-points) and 2.0 min (2,400 k-points) on 16 vCPUs (AMD EPYC)."]}}